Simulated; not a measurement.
{"property": "capture of carriers at a defect's level", "host": "monoclinic HfO₂", "formula": "HfO2", "space_group": "P2_1/c", "defect": "Sr on a site of Hf next to Y on a site of Hf", "symbol": "Sr_Hf–Y_Hf", "level": "(-2/-3)", "method": "Every value is calculated by DFT, and not measured, in our plane-wave PAW DFT code. Each is under its method's name: the screened hybrid HSE06; DD-r²SCAN, which is r²SCAN with a share of 1/ε∞ = 0.22 of unscreened exact exchange; the middle-range hybrid HISS; or plain r²SCAN, whose gap is too narrow. The cell has 144 sites, on r²SCAN's lattice, with one mean-value k-point and smooth cutoffs centred on 510 eV (HSE06 and HISS) and 540 eV (DD-r²SCAN and r²SCAN). Each charge's start came from a search of many sites, shapes and spins in r²SCAN and HSE06, on an earlier build. HSE06 relaxed those starts. To find two states that a downhill path joins, one charge's structure is then given the other charge and relaxed. Each method relaxed both states at those spins, and followed each along the line through the minima, with closed shells kept unpolarised. Lower electronic states were searched for at both minima's structures, and not at the other points. The points take a looser SCF tolerance than the default, which moved a test's energy by under 0.2 meV. Where the carrier leaves its orbital on the defect, the difference of the two curves is extended as a straight line. Levels have Kumagai and Oba's correction (Phys. Rev. B 89, 195205), and count from that method's own band edges. The ions beyond the cell are added, as a second vibration that a point charge displaces, to the relaxation energies, Huang–Rhys factors, light, barriers and cross-sections. Cross-sections follow Alkauskas, Yan and Van de Walle (Phys. Rev. B 90, 075202), on each method's anharmonic curves. All take HSE06's electron–phonon coupling with the bands within 26 meV of the edge, uncorrected for the cell's charge, and a point charge's Sommerfeld factor at HSE06's harmonic mean mass. That analysis is by our own code. There is no spin–orbit coupling, dispersion term, vibrational entropy or narrowing of the gap by vibrations.", "lab_check": {"result": "This kind missed most of the marks that were set before it was compared with measurements. Only its levels passed. The figures are HSE06's, mostly for Si, Ge and GaN, and no gate oxide or silicon nitride was checked.", "levels": "Passed in HSE06 and DD-r²SCAN, and missed in the other two. 55 of 57 were found, and missed by 0.13 eV on average (10% of the gap), and by up to 0.67. DD-r²SCAN's missed by 0.13, HISS's by 0.18 and r²SCAN's by 0.28. Differences within a host missed by 0.14 eV, which is 90% of their mean size, though those over 0.2 eV had the right sign in 93% of pairs. The only three in oxides (Ga₂O₃ and ZnO) were all about 0.4 eV too shallow (34 to 71% of their depth). HSE06's gaps of GaN and AlN are 8% too narrow, and the other hybrids' 5 to 16% too wide. Oxides' gaps may be further off.", "relaxation_energies": "Missed. 20 were too large by 0.17 eV on average (53% of the measured mean), as an offset and not a factor, and the other hybrids' were larger still. In GaN about 0.07 eV of that comes from how the measured ones are defined. Changes within a host were good to 28%, and those over 0.1 eV had the right sign in 96% of pairs. Ten phonon energies were 37% too low, largely as they leave out the ions beyond the cell.", "light": "Missed. All 16 energies were too low, by 0.45 eV on average (17%; DD-r²SCAN's missed by 12% and HISS's by 11%) and by up to 1.3 in ZnO, though changes over 0.2 eV within a host all had the right sign. Ten widths in GaN were within 11% on average, but their order was unreliable.", "cross_sections": "Missed badly. 30 of 44 got a value. The 16 that release under three times their relaxation energy were off by a median factor of 10, and by up to 10⁵. The other 14 were off by a median factor of about 6,000, and by up to 10¹⁰ or more, nearly all too low, as were all 7 at attractive centres.", "barriers": "Missed. The cross-sections' own had a value for only 11, which missed by 0.02 eV on average, or as much as their size. Of the 16 classical barriers on the curves, 8 were under 0.1 eV, and the rest were 0.12 to 2.3 eV. So a high barrier or a small cross-section here doesn't show that the real capture is slow."}, "known_error": "A random sample, of 69 levels of 25 defects, was repeated in HSE06 in a cell about twice as large, at one k-point. In gaps over 2 eV the levels moved by 0.3% of the gap on average, the relaxation energies by 1.5% of their mean and the barriers by 5% of theirs. In narrower gaps those were 1.3%, 7% and 27%, the last mostly in a few cases. Cross-sections typically moved under twofold, but at worst by over 10⁵ (in Ge). By the later, fuller set of those repeats, about one in nine distances between the minima, and one in seven Huang–Rhys factors, moved by 10% or more. Searching 26 crossings in all coordinates changed their barriers by about 20% of their mean, and lowered 5 by over 0.1 eV. In a small cell, VASP's HSE06 repeated 172 sums of the two relaxation energies to 0.3% of their mean in the wider gaps, and to 0.5% in the narrower. In one more it ended in another electronic state, and was 55% higher. A barrier that rests on an extended curve is rough. Searching 61 defects again, with three times the random moves, found a lower state at 7 of their 183 stable charges (4%).", "definitions": "Q is the mass-weighted distance along the straight line from the higher charge's minimum (x = 0) to the lower's (x = 1). A charge's relaxation energy is its energy at the other's structure above its own minimum. Its phonon energy is from the cell's curvature along Q about that minimum, and its Huang–Rhys factor counts the phonons in its relaxation. A barrier on the curves is the least classical energy at which the two states meet, with the carrier at its band's edge. Tunnelling or a crossing off the line can make a real activation energy far lower, and a repulsive centre's field adds to it. Marcus's is (released − λ)²/4λ, for the mean relaxation energy λ, where the two are within twofold. A capture is inverted if it releases more than the final charge's relaxation energy. Light's energies are vertical ones, between the level and that band's edge. They're given where they lie in the gap and both charges keep the carrier on the defect, and don't show that it glows. A width is at half height, for a Gaussian. It takes one vibration along the line for all those in the cell, and so is narrower than they would give wherever soft and stiff ones both take part. A cross-section is for direct capture by many phonons alone, into one final structure, and is the coefficient over √(3kT/m), with the density-of-states mass. It leaves out capture through excited or hydrogen-like states, other vibrations, Auger capture and light, so a real one can be far larger. The carrier is taken to be in its band, though many oxides trap holes by themselves. A host's atom between the sites, with an empty site beside it, has sometimes just swung aside by about 1 Å, with its bonds whole. A small v is a vacancy.", "notes_with_values_in_HSE06_unless_they_name_another_method": ["In this host HSE06 traps a hole with no defect, about 0.11 eV from its band's edge. So a defect binds one only by as much as its level is deeper than that.", "Some of these results are doubtful; see the notes after them."], "band_gap_eV": {"HSE06": 5.72, "DD-r²SCAN": 6.58, "HISS": 6.58, "r²SCAN": 4.59}, "level_above_valence_band_eV": {"HSE06": 1.08, "DD-r²SCAN": 1.58, "HISS": 1.65, "r²SCAN": 0.41}, "distance_between_the_minima_u½Å": {"HSE06": 3.65, "DD-r²SCAN": 3.81, "HISS": 3.9, "r²SCAN": 2.69}, "longest_move_of_an_atom_Å": {"HSE06": 0.18, "DD-r²SCAN": 0.19, "HISS": 0.2, "r²SCAN": 0.13}, "part_of_each_relaxation_energy_from_ions_beyond_the_cell_eV": 0.28, "states": [{"charge": -2, "net_spin_μB": 1, "structure_in_HSE06": "One Sr lies on a 7-fold site of Hf, with 7 O at 2.28 to 2.49 Å. One Y lies on a 7-fold site of Hf, with 7 O at 2.15 to 2.36 Å. Those two atoms are 3.41 Å apart.", "relaxation_is_a_rough_one_from_an_extended_curve_in": "HSE06, DD-r²SCAN and r²SCAN", "relaxation_energy_eV": {"HSE06": 1.21, "DD-r²SCAN": 1.26, "HISS": 1.33, "r²SCAN": 0.66}, "phonon_energy_meV": {"HSE06": 25, "DD-r²SCAN": 25, "HISS": 26, "r²SCAN": 16}, "Huang_Rhys_factor": {"HSE06": 41.0, "DD-r²SCAN": 42.0, "HISS": 44.0, "r²SCAN": 27.0}}, {"charge": -3, "net_spin_μB": 0, "structure_in_HSE06": "One Sr lies on a 7-fold site of Hf, with 7 O at 2.28 to 2.46 Å. One Y lies on a 7-fold site of Hf, with 7 O at 2.15 to 2.35 Å. Those two atoms are 3.41 Å apart.", "relaxation_energy_eV": {"HSE06": 1.41, "DD-r²SCAN": 1.47, "HISS": 1.54, "r²SCAN": 0.93}, "phonon_energy_meV": {"HSE06": 27, "DD-r²SCAN": 27, "HISS": 27, "r²SCAN": 27}, "Huang_Rhys_factor": {"HSE06": 45.0, "DD-r²SCAN": 47.0, "HISS": 49.0, "r²SCAN": 27.0}}], "electron_capture": {"reaction": "Sr_Hf–Y_Hf(-2) + e⁻ → Sr_Hf–Y_Hf(-3)", "centre": "repulsive", "energy_released_eV": {"HSE06": 4.64, "DD-r²SCAN": 5.0, "HISS": 4.93, "r²SCAN": 4.18}, "barrier_rests_on_an_extended_curve_in": "r²SCAN", "Marcus's_barrier_eV": {"HSE06": 2.12, "DD-r²SCAN": 2.41, "HISS": 2.12, "r²SCAN": "over 2.5"}, "emitted_light_eV": {"HSE06": 3.23, "DD-r²SCAN": 3.53, "HISS": 3.39, "r²SCAN": 3.24}, "its_width_at_0_K_eV": {"HSE06": 0.55, "DD-r²SCAN": 0.55, "HISS": 0.55, "r²SCAN": 0.54}, "absorbed_light_that_frees_the_carrier_eV": {"HISS": 6.26}, "doubts_on_the_cross_section": "In HSE06 the capture releases over three times its relaxation energy, where one vibration gives far too little, and other routes usually take over. The coupling along the line is very weak, as it is where symmetry forbids it, so other vibrations, or a band just past the edge, may carry the capture.", "direct_multiphonon_cross_section_at_300_K_cm²": {"HSE06": "under 1e-24", "DD-r²SCAN": "under 1e-24", "HISS": "under 1e-24", "r²SCAN": "under 1e-24"}, "in_HSE06": {"coupling_eV_per_u½Å": 0.0024, "coupling_taken_at": "Sr_Hf–Y_Hf(-2)", "Sommerfeld_factor_at_300_K": 0.00016}}, "hole_capture": {"reaction": "Sr_Hf–Y_Hf(-3) + h⁺ → Sr_Hf–Y_Hf(-2)", "centre": "attractive", "energy_released_eV": {"HSE06": 1.08, "DD-r²SCAN": 1.58, "HISS": 1.65, "r²SCAN": 0.41}, "barrier_rests_on_an_extended_curve_in": "HSE06, DD-r²SCAN, HISS and r²SCAN", "barrier_on_the_curves_eV": {"HSE06": 0.0, "DD-r²SCAN": 0.02, "HISS": 0.01, "r²SCAN": 0.02}, "Marcus's_barrier_eV": {"HSE06": 0.01, "DD-r²SCAN": 0.01, "HISS": 0.01, "r²SCAN": 0.05}, "emitted_light_eV": {"HISS": 0.31}, "absorbed_light_that_frees_the_carrier_eV": {"HSE06": 2.49, "DD-r²SCAN": 3.05, "HISS": 3.19, "r²SCAN": 1.34}, "doubts_on_the_cross_section": "A value over 1.4e-14 cm² passes what s-wave scattering allows at 300 K, so it only shows that the capture is very fast.", "direct_multiphonon_cross_section_at_300_K_cm²": {"HSE06": 2.1e-12, "DD-r²SCAN": 1.5e-12, "HISS": 2.2e-12, "r²SCAN": 6.8e-13}, "its_range_among_the_hybrids_in_decades": 0.2, "in_HSE06": {"coupling_eV_per_u½Å": 0.034, "coupling_taken_at": "Sr_Hf–Y_Hf(-2)", "Sommerfeld_factor_at_300_K": 45.0, "coefficient_at_300_K_cm³_per_s": 1.4e-05, "cross_section_cm²": {"150 K": 4.9e-12, "450 K": 1.2e-12}, "its_activation_energy_near_300_K_eV": -0.03}}, "agreement_between_methods": {"the_level_lies": {"in the gap's lower half": "HSE06, DD-r²SCAN, HISS and r²SCAN"}, "the_lower_barrier_on_the_curves_is": {"the hole's": "HSE06, DD-r²SCAN, HISS and r²SCAN"}, "the_electron's_capture_is": {"inverted": "HSE06, DD-r²SCAN, HISS and r²SCAN"}, "the_hole's_capture_is": {"not inverted": "HSE06 and r²SCAN", "inverted": "DD-r²SCAN and HISS"}, "range_of_λ_among_the_hybrids_as_percent_of_its_mean": 10}, "atoms_in_HSE06": {"orbital_that_takes_the_carrier": "By Löwdin's projections at x = 0.5 and one k-point, which can make like atoms differ, it has 60% on O12 (mostly p) and 14% on O15 (mostly p), and 3% on the half of the atoms that is furthest from the defect.", "columns": "atom | place at x = 0, in Å from the defect's middle | move to x = 1, in Å | moments at x = 0 and 1, in μB | Bader charges likewise", "nearest_atoms": ["Sr1 | 1.12 -1.27 0.19 | -0.03 -0.01 0.02 | 0.02 0.00 | 1.59 1.58", "Y1 | -1.12 1.27 -0.19 | 0.00 0.00 0.00 | 0.00 0.00 | 2.26 2.25", "O1 | -2.98 2.32 -0.49 | 0.01 0.02 -0.01 | 0.00 0.00 | -1.37 -1.37", "O2 | -2.28 -0.42 0.55 | -0.01 0.01 0.01 | 0.00 0.00 | -1.36 -1.37", "O3 | 0.41 0.21 -1.43 | 0.00 0.00 0.00 | 0.00 0.00 | -1.41 -1.41", "O4 | -0.38 2.83 1.28 | 0.00 0.01 0.00 | 0.00 0.00 | -1.41 -1.41", "O5 | 3.08 -0.20 0.64 | 0.01 -0.05 -0.05 | 0.01 0.00 | -1.35 -1.35", "O6 | 2.32 -3.08 -0.52 | 0.00 0.00 0.00 | 0.00 0.00 | -1.34 -1.34", "O7 | -1.97 0.52 -2.20 | -0.01 -0.02 0.02 | 0.00 0.00 | -1.36 -1.36", "O8 | -0.06 0.26 1.61 | -0.02 0.03 0.00 | 0.00 0.00 | -1.40 -1.40", "O9 | 0.06 2.90 -1.42 | 0.01 -0.01 0.00 | 0.00 0.00 | -1.41 -1.41", "O10 | -0.55 -2.60 1.39 | -0.06 0.00 -0.02 | 0.01 0.00 | -1.40 -1.41", "O11 | -0.12 -2.51 -1.51 | 0.00 0.00 -0.01 | 0.00 0.00 | -1.41 -1.41", "O12 | 2.02 -2.15 2.34 | -0.10 0.10 0.01 | 0.75 0.00 | -0.87 -1.35", "Hf1 | 3.74 -0.85 2.44 | -0.16 -0.08 0.00 | 0.01 0.00 | 2.74 2.74", "Hf2 | 0.57 -3.59 2.90 | 0.11 0.09 -0.03 | 0.00 0.00 | 2.75 2.74", "O13 | -2.40 3.21 -3.04 | 0.02 -0.05 -0.04 | 0.01 0.00 | -1.37 -1.37", "O14 | 2.39 0.51 3.17 | 0.01 0.09 -0.02 | 0.03 0.00 | -1.36 -1.37", "O15 | 2.42 -4.49 3.06 | -0.01 -0.14 0.09 | 0.13 0.00 | -1.31 -1.37", "O16 | 5.34 0.20 1.49 | -0.02 -0.01 -0.02 | 0.00 0.00 | -1.40 -1.41", "O17 | -0.41 -5.08 4.06 | 0.00 0.00 0.00 | 0.00 0.00 | -1.41 -1.41", "O18 | 4.76 0.14 4.06 | -0.03 -0.03 0.00 | 0.00 0.00 | -1.41 -1.42"]}, "curves_in_HSE06": {"columns": "x | Q in u½Å | the cell's energy in eV above its own minimum, of Sr_Hf–Y_Hf(-2) | of Sr_Hf–Y_Hf(-3). Brackets mark a point that the curve leaves out, as one charge's electrons are changing their state there or before it, and a dash one that wasn't obtained.", "points": ["-1.55 | -5.65 | 2.612 | 7.096", "-1.15 | -4.20 | 1.409 | 5.065", "-0.76 | -2.79 | 0.609 | 3.428", "-0.39 | -1.41 | 0.152 | 2.133", "0.00 | 0.00 | 0.000 | 1.122", "0.25 | 0.91 | 0.060 | 0.637", "0.50 | 1.83 | 0.226 | 0.286", "0.75 | 2.74 | (0.440) | 0.072", "1.00 | 3.65 | (0.539) | 0.000", "1.35 | 4.93 | (0.704) | 0.145", "1.71 | 6.23 | (1.151) | 0.608", "2.06 | 7.54 | (1.929) | 1.409", "2.43 | 8.89 | (3.102) | 2.609"]}, "host_crystal": {"primitive_cell_Å": ["5.1136 0.0000 -0.0068", "0.0000 5.1816 0.0000", "-0.8647 0.0000 5.2237"], "supercell_matrix": [[-1, 2, -1], [1, 2, 1], [2, -1, -1]], "nearest_image_Å": 12.4, "means_over_directions_in_r²SCAN": {"optical_permittivity": 4.55, "static_permittivity": 17.6, "mean_longitudinal_optical_phonon_meV": 83}, "masses_of_one_band_and_valley_in_HSE06": {"electron": {"density_of_states": 1.6, "harmonic_mean": 1.3}, "hole": {"density_of_states": 3.1, "harmonic_mean": 2.7}}}, "notes_on_the_results": {"notes_with_values_in_HSE06_unless_they_name_another_method": ["This Sr_Hf–Y_Hf(-2) lies 0.11 eV above the lowest that was found at that charge, and so is metastable. The level between the two charges' lowest states is at 1.19 eV from the valence band's edge.", "Sr_Hf–Y_Hf(-2) is never the lowest charge (a negative U), by at least 0.44 eV: -1 and -3 are equal at 1.63 eV from the valence band's edge.", "In the search for starts this pair at -2 and -3 lay above its separated parts at every Fermi level, so there it isn't bound, and would last only while they can't move.", "In HSE06 and HISS the carrier changes its orbital on the defect between the minima. The curves keep to one orbital, so barriers beyond that change are less sure."]}, "run_times": ["HSE06 relaxation and search for lower electronic states in our DFT code, 4 runs (144 atoms): 30 to 60 s each on one H100.", "HSE06 in our DFT code: both charges' relaxations, the points of both curves, and the searches for lower electronic states (144 atoms): 290 s on one H100.", "HSE06 relaxation of the perfect supercell, and band edges in the primitive cell, in our DFT code (144 atoms): 19 s on one H200.", "HSE06 electron–phonon couplings with the band edges in our DFT code (144 atoms): 185 s on one H100.", "DD-r²SCAN in our DFT code: both charges' relaxations, the points of both curves, and the searches for lower electronic states (144 atoms): 430 s on one H100.", "DD-r²SCAN relaxation of the perfect supercell, and band edges in the primitive cell, in our DFT code (144 atoms): 17 s on one H200.", "HISS in our DFT code: both charges' relaxations, the points of both curves, and the searches for lower electronic states (144 atoms): 400 s on one H100.", "HISS relaxation of the perfect supercell, and band edges in the primitive cell, in our DFT code (144 atoms): 49 s on one H200.", "r²SCAN in our DFT code: both charges' relaxations, the points of both curves, and the searches for lower electronic states (144 atoms): 1,220 s on 32 vCPUs (Intel Xeon 6975P-C).", "r²SCAN relaxation of the perfect supercell, and band edges in the primitive cell, in our DFT code (144 atoms): 20 s on 32 vCPUs (AMD EPYC)."]}